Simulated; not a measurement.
{"formula": "Ta2AlC", "space_group": "P6_3/mmc", "property": "optical response and colour of a metal", "method": {"name": "r²SCAN", "program": "dft", "known_error": "In our tests on 21 metals, its reflectance near 633 nm missed the measured one by 4 percentage points in the median, but by 19 to 28 in copper, TiN and AuAl₂, and in an earlier test by 38 in VN."}, "notes": ["The spectrum is that of independent particles, without local fields or spin–orbit coupling. The free electrons' damping isn't calculated, but taken as 0.1 eV. The transitions between bands are smeared by 0.1 eV, and their lifetimes, which would smooth peaks and dips, are left out.", "A reflectance is a flat surface's at normal incidence, and the colour is that of its mirror reflection in daylight. They and ε are means over polarisations. The film is free-standing and has that mean ε, and the sunlight is AM1.5G. The sphere is far smaller than the wavelength, and a value for a range is a mean over photon energy. The dip is the lowest clear local minimum from 390 to 750 nm, and its place is only rough.", "The lowest plasmon is taken as the first energy at which ε₁ rises through zero with an ε₂ under 2, or under 5 if that zero is sharp. The strongest peak of energy loss can lie far higher. Over 8 eV ε₁ often grazes zero, so the plasmon can be many eV wide, and another zero could have counted. Its energy hasn't been tested against measurement."], "structure": {"cell": {"a": 3.075, "c": 13.931}, "sites": [["Ta", "4f", "1/3", "2/3", 0.5904], ["Al", "2c", "1/3", "2/3", 0.25], ["C", "2a", 0, 0, 0]], "relaxed_in": "r²SCAN", "starting_structure": "a calculated one from the Materials Project"}, "values": {"unscreened_plasma_energy_of_free_electrons_eV": 5.0, "least_unscreened_plasma_energy_over_polarisations_eV": 2.48, "polarisation_of_plasmon_and_onset": "across c", "lowest_plasmon_eV": 21.37, "interband_onset_eV": null, "reflectance_percent": {"450 nm": 41, "550 nm": 44, "633 nm": 48, "650 nm": 49}, "permittivity_at_633_nm": {"ε1": 3.8, "ε2": 17}, "dip_in_reflectance": {"wavelength_nm": 480, "reflectance_percent": 40}, "interband_ε2": {"0.5 eV": 19, "0.75 eV": 21, "1 eV": 20, "1.25 eV": 19, "1.5 eV": 19, "2 eV": 16, "3 eV": 15, "5 eV": 8.8}, "colour_CIELAB": {"L*": 72, "a*": 3, "b*": 4, "C*": 5}, "sunlight_absorbed_by_an_opaque_piece_percent": 47, "daylight_through_a_10_nm_film_percent": 30, "width_of_hyperbolic_range_eV": 0.0, "absorption_of_a_small_sphere_in_water_um2_per_um3": {"400 to 700 nm": 12, "700 to 1350 nm": 5.9}, "mean_interband_ε2_from_800_to_2500_nm": 20}, "ground_state": {"method": "r²SCAN", "program": "dft", "energy_above_hull_meV_per_atom": 5, "magnetic_order": "none"}, "notes_on_the_results": {"notes": ["The free electrons' plasma energy is 5.00 eV (5.9 across c and 2.5 along c). The plasmon is given for light polarised across c, where the crystal conducts best. That polarisation's ε₁ first rises through zero at 1.83 eV, but with an ε₂ of 15 that is too damped to count as a plasmon. The lowest zero that is sharp, or has little loss, is the plasmon at 21.37 eV.", "Up to 8 eV, the mean ε₂ of the transitions between bands has local peaks of 22 at 0.7 eV, 21 at 3.4 eV and 12 at 5.8 eV. For light polarised across c, the ε₂ of the transitions between bands is already over 1 at 0.3 eV, the lowest energy that is looked at, so no onset is given. A clear window, in which it stays under 1 just above the plasmon, is looked for only where the plasmon lies under 5 eV.", "At 633 nm, depending on the polarisation, it reflects 47% across c and 50% along c, a contrast of 3 points.", "Between 0.5 and 5 eV, a small sphere of it in water absorbs with its most prominent peak at 4.85 eV, where its cross-section for each volume is 50 μm² per μm³ and ε is −1.2 + 8.7i for the polarisation that absorbs most. The sphere's plasmon needs ε₁ near −3.5 and a small ε₂.", "From 0.37 eV to 1.82 eV, ε₁ is negative for one polarisation and positive for another, and that is the widest of several such stretches. But to count as hyperbolic it has to be larger in size than ε₂ in both, and no such range is 0.05 eV wide. Within that stretch it comes nearest at 0.88 eV, where ε is −21 + 25i across c and 16 + 20i along c."]}, "run_times": {"this_property": ["r²SCAN single point with independent-particle optics (8 atoms, 784 k-points, 56 empty bands): 8.0 min on 4 vCPUs (Intel Xeon)."]}}